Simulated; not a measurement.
{"formula": "La2CoPN", "space_group": "P2_1/m", "property": "relaxed structure and formation energy", "method": {"name": "r²SCAN", "program": "dft", "known_error": "On magnetic metals in our tests, it missed measured formation enthalpies by 0.08 eV per atom and volumes by 2% on average. Its competing phases and elements may have used any of our builds. Put on one zero, their energies agreed within 0.13 meV per atom in nine of ten, but about one magnetic run in fifty ended in another state."}, "notes": ["A learned potential took the relaxation's first steps, and DFT finished it. No distortion of lower symmetry was looked for, except any that an order of spins or orbitals brings, so the crystal may be unstable against one.", "The hull is built from a list of measured and predicted phases of these elements, in the same method. Most of those were relaxed by a learned potential and then loosely by DFT, which in a few left the potential's cell as it was.", "In our tests the cohesive energies of 22 transition metals missed by 0.4 eV per atom on average, and a compound carries its elements' errors in proportion.", "The states at the Fermi level are averaged over about 0.1 eV.", "A label such as La1 counts that element's sites, in the structure's order.", "Our list of phases has no other structure of this formula, so none was compared.", "r²SCAN can give a metal moments that are too large, or that the real one lacks, and can choose the wrong order.", "r²SCAN puts the magnetic metals Cr, Fe and Co too low in energy beside many of their compounds, so this crystal's energy above the hull may be too high."], "values": {"formation_energy_eV_per_atom": -1.201, "energy_above_hull_meV_per_atom": 140, "cohesive_energy_eV_per_atom": 5.35, "band_gap_eV": 0.0, "states_at_fermi_level_per_eV_per_atom": 0.37, "unenhanced_sommerfeld_coefficient_mJ_per_K2_per_mol_of_atoms": 0.87, "density_g_per_cm3": 6.46, "volume_Å3_per_atom": 19.63, "magnetic_order": "antiferromagnetic", "kind_of_order_is_decided_in_this_method": true, "net_moment_μB_per_formula_unit": 0.0, "dimensions_of_bonding": 3, "is_polar": false, "nearest_neighbours_Å": {"Co–N": 1.87, "Co–P": 2.28, "La–N": 2.39}, "neighbours": {"La1": "2 N at 2.65 Å (96° apart), 3 Co (1 at 2.95 and 2 at 3.05 Å), 4 P (2 at 3.13, 1 at 3.24 and 1 at 3.25 Å) and 7 La at 3.57 to 4.01 Å [LaN₂P₄ octahedron, angles 75 to 102°]", "La2": "3 N (1 at 2.39 and 2 at 2.71 Å), 3 Co (1 at 2.99 and 2 at 3.14 Å), 3 P (2 at 3.17 and 1 at 3.29 Å) and 9 La at 3.57 to 3.95 Å [LaN₃P₃ octahedron, uneven bonds, angles 73 to 106°]", "Co": "1 N at 1.87 Å, 2 P at 2.28 Å and 6 La at 2.95 to 3.14 Å [CoNP₂ trigonal plane]", "P": "2 Co at 2.28 Å (120° apart) and 7 La at 3.13 to 3.29 Å", "N": "1 Co at 1.87 Å and 5 La (1 at 2.39, 2 at 2.65 and 2 at 2.71 Å)"}, "shortest_distances_of_other_pairs_Å": {"Co–Co": 3.95}, "lowest_mixture_of_other_formulas": [{"formula": "LaN", "space_group": "I4mm", "share_of_atoms": 0.4, "formation_energy_eV_per_atom": -1.531, "structure_is_from": "our own calculations"}, {"formula": "LaP", "space_group": "Fm-3m", "share_of_atoms": 0.4, "formation_energy_eV_per_atom": -1.823, "structure_is_from": "the Materials Project"}, {"formula": "Co", "share_of_atoms": 0.2}], "energy_above_that_mixture_meV_per_atom": 140}, "structure": {"cell": {"a": 6.329, "b": 3.947, "c": 8.3, "beta": 108.77}, "sites": [["La", "2e", 0.2133, 0.25, 0.3911], ["La", "2e", 0.2239, 0.25, 0.9637], ["Co", "2e", 0.5173, 0.25, 0.7447], ["P", "2e", 0.674, 0.25, 0.3004], ["N", "2e", 0.8287, 0.25, 0.8295]], "relaxed_in": "r²SCAN", "before_relaxation": {"source": "a calculated one from the Alexandria database", "space_group": "P2_1/m", "cell": {"a": 6.346, "b": 3.892, "c": 8.341, "beta": 109.46}, "sites": [["La", "2e", 0.2131, 0.25, 0.3932], ["La", "2e", 0.2257, 0.25, 0.9653], ["Co", "2e", 0.5151, 0.25, 0.7462], ["P", "2e", 0.6826, 0.25, 0.2982], ["N", "2e", 0.8272, 0.25, 0.8263]]}}, "notes_on_the_results": {"notes": ["Through its 4 P and 2 N, La1 shares a face with 1 La, edges with 9 La and 3 Co, and corners with 11 La (La–N/P–La 124 to 168°) and 4 Co. Through its 3 P and 3 N, La2 shares a face with 1 La, edges with 9 La and 3 Co, and corners with 9 La (La–N/P–La 124 to 168°) and 3 Co. Through its 2 P and 1 N, Co shares edges with 6 La, and corners with 7 La and 2 Co (Co–P–Co 120°).", "The formation energy is relative to double hcp La, ferromagnetic fcc Co (lower in r²SCAN than its usual form), black P (measured enthalpies usually start from red P or else from white P, which lies higher) and N₂ molecules.", "The LaN in the mixture lies 12 meV per atom below a measured form, which is in space group Fm-3m (COD 1537959)."]}, "run_times": {"relaxation_and_ground_state": ["The learned potential PET-OMat, first guess at the structure, which DFT may not use (10 atoms): 10 s on 4 vCPUs (AMD EPYC).", "r²SCAN single point, 2 runs (10 atoms): 16 s (240 k-points, light settings) and 18 s (50 k-points, spin-polarised) on 4 vCPUs (AMD EPYC).", "r²SCAN single point, 19 runs (spin-polarised): from 12 s (10 atoms, 240 k-points, light settings) to 93 s (40 atoms, 84 k-points, light settings) on 16 vCPUs (AMD EPYC), summing to 8.5 min.", "r²SCAN relaxation, 4 runs: from 14 s (10 atoms, 200 k-points, 6 steps) to 95 s (20 atoms, 120 k-points, spin-polarised, 7 steps) on 16 vCPUs (AMD EPYC), summing to 3.0 min.", "r²SCAN single point with band energies (20 atoms, 240 k-points, bands at 190 k-points, spin-polarised): 72 s on 16 vCPUs (AMD EPYC).", "Together these used 3.4 vCPU-hours."]}}